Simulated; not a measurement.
{"formula": "Cu7Al", "space_group": "Fm-3m", "property": "relaxed structure and formation energy", "method": {"name": "r²SCAN", "program": "dft", "known_error": "On alloys and other crystals with few anions or none in our tests, it missed measured formation enthalpies by 0.05 eV per atom and volumes by 1.5% on average. Its competing phases and elements may have used one too. Put on one zero, their energies agreed within 0.13 meV per atom in nine of ten, but about one magnetic run in fifty ended in another state."}, "notes": ["A learned potential took the relaxation's first steps, and DFT finished it. No distortion of lower symmetry was looked for, except any that an order of spins or orbitals brings, so the crystal may be unstable against one.", "The hull is built from a list of measured and predicted phases of these elements, in the same method. Most of those were relaxed by a learned potential and then loosely by DFT, which in a few left the potential's cell as it was.", "In our tests the cohesive energies of 22 transition metals missed by 0.4 eV per atom on average, and a compound carries its elements' errors in proportion.", "The states at the Fermi level are averaged over about 0.1 eV.", "A label such as Cu1 counts that element's sites, in the structure's order.", "The formation energy is relative to fcc Cu and fcc Al.", "Our list of phases has no other structure of this formula, so none was compared."], "structure": {"cell": {"a": 7.222}, "sites": [["Cu", "4a", 0, 0, 0], ["Cu", "24d", 0, 0.25, 0.25], ["Al", "4b", 0.5, 0.5, 0.5]], "relaxed_in": "r²SCAN", "before_relaxation": {"source": "a calculated one from the Alexandria database", "space_group": "Fm-3m", "cell": {"a": 7.315}, "sites": [["Cu", "4a", 0, 0, 0], ["Cu", "24d", 0, 0.25, 0.25], ["Al", "4b", 0.5, 0.5, 0.5]]}}, "values": {"formation_energy_eV_per_atom": -0.094, "energy_above_hull_meV_per_atom": 9, "cohesive_energy_eV_per_atom": 3.95, "band_gap_eV": 0.0, "states_at_fermi_level_per_eV_per_atom": 0.25, "unenhanced_sommerfeld_coefficient_mJ_per_K2_per_mol_of_atoms": 0.59, "density_g_per_cm3": 8.32, "volume_Å3_per_atom": 11.77, "magnetic_order": "none", "dimensions_of_bonding": 3, "is_polar": false, "nearest_neighbours_Å": {"Cu–Al": 2.55, "Cu–Cu": 2.55}, "neighbours": {"Cu1": "12 Cu at 2.55 Å [cuboctahedron]", "Cu2": "10 Cu at 2.55 Å and 2 Al at 2.55 Å [cuboctahedron]", "Al": "12 Cu at 2.55 Å [cuboctahedron]"}, "lowest_mixture_of_other_formulas": [{"formula": "Cu5Al", "space_group": "P-62m", "share_of_atoms": 0.75, "formation_energy_eV_per_atom": -0.137, "structure_is_from": "Alexandria"}, {"formula": "Cu", "share_of_atoms": 0.25}], "energy_above_that_mixture_meV_per_atom": 9}, "notes_on_the_results": {"notes": ["The relaxed crystal is itself among the listed phases, one from Alexandria.", "No lower state came from starting with parallel spins."]}, "run_times": {"relaxation_and_ground_state": ["The learned potential PET-MAD, first guess at the structure, which DFT may not use (8 atoms): 14 s on 4 vCPUs (Intel Xeon).", "r²SCAN single point, 5 runs (8 atoms): from 4 s (7×7×7 k-mesh, light settings) to 14 s (5×5×5 k-mesh, spin-polarised) on 4 vCPUs, summing to 38 s.", "r²SCAN relaxation (8 atoms, 432 k-points, 5 steps): 9 s on 4 vCPUs (Intel Xeon 6975P-C).", "r²SCAN single point with band energies (8 atoms, 8×8×8 k-mesh, bands at 96 k-points): 9 s on 4 vCPUs (Intel Xeon 6975P-C).", "Together these used 4.7 vCPU-minutes."]}}